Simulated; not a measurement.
{"formula": "K3(SeO4)F", "space_group": "I4/mcm", "property": "point defect", "of": {"defect": "interstitial O"}, "method": {"name": "HSE06 supercell at one k-point, with the atoms held where r²SCAN left them after a search in PBEsol, and corrected for its size", "program": "VASP 6.6.1, with our DFT code for the band gap and the permittivities, and pydefect 0.10.1 for the correction"}, "notes": ["Charges from +2 to −2 were calculated, in a supercell of 72 atoms whose images lie 10.3 Å apart. There, at one mean-value k-point, away from Γ, VASP relaxed 23 defect structures with PBEsol, and then, with r²SCAN, the best at each charge that the defect held. A relaxation stops, often at its first step in the second functional, once it is predicted to gain under 4 meV more in the first or 8 meV in the second, and that gain is counted. One that runs out of steps may have up to 50 meV left. The size correction (after Kumagai and Oba) uses a static permittivity of 6.5 to 8.8 by axis.", "Each charge's spin was chosen at a k-point that splits degenerate levels, and in PBEsol unless another came close there, so a higher one may be the true one. Only its likeliest places were calculated, so a lower one may have been missed. Only the nearest neighbours are listed, so longer bonds may be left out.", "The remaining notes are on the crystal's structure and ground state.", "The gap in r²SCAN is typically 20 to 30% too narrow, by our tests."], "caution": "Some of these results are doubtful; see the notes after them.", "values": {"host_band_gap_eV": 6.21, "stable_charges": [1, 0, -1, -2], "transition_levels": [{"charges": "+1/0", "above_valence_band_eV": 1.51, "below_conduction_band_eV": 4.7}, {"charges": "0/-1", "above_valence_band_eV": 4.0, "below_conduction_band_eV": 2.21}, {"charges": "-1/-2", "above_valence_band_eV": 4.94, "below_conduction_band_eV": 1.27}]}, "structure": {"cell": {"a": 7.282, "c": 11.429}, "sites": [["K", "4a", 0, 0, 0.25], ["K", "8h", 0.1875, 0.6875, 0], ["Se", "4b", 0, 0.5, 0.25], ["O", "16l", 0.1286, 0.6286, 0.3356], ["F", "4c", 0, 0, 0]], "relaxed_in": "r²SCAN", "starting_structure": "a calculated one from the Materials Project"}, "ground_state": {"method": "r²SCAN", "program": "our DFT code", "energy_above_hull_meV_per_atom": 0, "magnetic_order": "none"}, "notes_on_the_results": {"notes": ["VASP then ran HSE06 on five of the defect's structures and on the perfect cell, with the atoms held. Those are the states that were stable in r²SCAN or might become so, and the hybrid hasn't tested any other charge. The valence-band top is the perfect cell's highest level, moved by r²SCAN's step from its k-point to the true top, and the gap of 6.2 eV is HSE06's by our DFT code.", "As the Fermi level rises through the gap, the defect's charge goes from +1 to 0, then −1, then −2. (+1/0) lies 1.51 eV above the valence-band top and 4.70 eV below the conduction-band bottom. (0/−1) lies 4.00 eV above the valence-band top and 2.21 eV below the conduction-band bottom. (−1/−2) lies 4.94 eV above the valence-band top and 1.27 eV below the conduction-band bottom.", "Counting from the valence-band top, the study from r²SCAN's energies, in the same gap, has (+1/0) at 1.60 eV; (0/−1) at 3.75 eV; (−1/−2) at 5.04 eV.", "At a charge of −2, it has 1 Se at 1.74 Å and 2 K at 2.37 to 2.57 Å, and one O atom has moved 0.8 Å away from it. At a charge of −1, with one unpaired electron and 90% of the atoms' spin on two O, it has 1 Se at 1.77 Å, 1 O at 2.13 Å and 2 K at 2.53 to 2.57 Å, and one O atom has moved 1.0 Å away from it. At a charge of 0, it has 1 O at 1.47 Å. At a charge of +1, with one unpaired electron and 65% of the atoms' spin on one O, it has 1 O at 1.32 Å.", "At a charge of +2, HSE06 leaves a force of 1.3 eV/Å, net of any in the perfect cell, on an atom of a localised state that misses being stable by 0.18 eV, so that state might gain up to some tenths of an eV by relaxing.", "In the study in r²SCAN, the last electron at a charge of −2 is bound hardly more deeply, if at all, than one that traps itself in the perfect crystal, which gains 1.47 eV with its self-interaction avoided. So it may belong or pass to the host, and that charge may not be stable. HSE06 often makes so wide a gap too narrow, by a few tenths of an eV or, in the widest, by over 2 eV, so levels may lie further from one edge or both than is given, and one just inside the true gap may be missed."], "on_the_method": {"known_error": "This sort of defect wasn't checked systematically, but donors' levels deeper than 0.1 eV were 0.3 eV from measured ones on average, and anion vacancies' 0.5 eV."}}, "run_times": {"this_property": ["Our DFT code, r²SCAN single point (18 atoms, 32 k-points): 11 s on 4 vCPUs (Intel Xeon).", "Our DFT code, HSE06 single point (18 atoms, 16 k-points): 21 s on 16 vCPUs (Intel Xeon).", "Our DFT code, r²SCAN single point with band energies (18 atoms, 75 k-points, bands at 4 k-points): 14 s on 4 vCPUs (Intel Xeon).", "Our DFT code, r²SCAN DFPT Γ-point phonons, permittivity and Born charges with their ground state (18 atoms, 32 k-points, further k-points of its own for the field's response): 17 s on 16 vCPUs (AMD EPYC).", "pydefect, finite-size charge corrections, 23 runs: 2 to 4 s each on 4 vCPUs, summing to 61 s.", "Its runs, timed or not, include those on the perfect crystal, and the semilocal search for the defect's structures."]}}